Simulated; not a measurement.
{"material": "amorphous Al₀.₈La₀.₂O₀.₉₁N₀.₃₉ on InP", "family": "amorphous insulators on silicon, germanium and other cubic channels", "design": {"channel": "InP", "host": "Al", "guest": "La", "share": 0.2, "nitrogen": 0.3}, "what": "one periodic stack of amorphous Al₀.₈La₀.₂O₀.₉₁N₀.₃₉ and InP(001), with two interfaces", "formula": "Al59In48La15N32O75P40", "method": "A stack is periodic, with two abrupt interfaces on InP(001), and has no native oxide, interlayer, hydrogen or fixed charge. Both of the channel's faces end in In. The insulator has just enough extra anions to take the electrons of the faces' cut bonds. The insulator was melted and quenched between the faces by the learned potential PET-MAD, with every mass set to 25 u, under restraints that keep the channel whole, its back bonds free of anions, the anions apart and the film unpolarised. Then r²SCAN relaxed it for up to about eight steps at one k-point, with the channel's inner planes held, and lined up the two sides by the potentials at their atoms. The insulator's edges are medians over 6 cells of the glass alone, which PET-MAD quenched and r²SCAN relaxed. They are from PBE0 with 1/ε∞ of exact exchange, in one snapshot of PET-MAD's zero-point and 300 K vibrations. The channel's edges are HSE06's at r²SCAN's lattice, with the valence edge raised as spin–orbit coupling raises r²SCAN's. The code is our DFT code, but for the channel's lattice and spin–orbit shift and the glass's ε∞, which are VASP's.", "check_against_measurements": {"summary": "This method failed its check, against internal photoemission from one group on 12 channels and photoemission from seven groups on silicon. Between channels, a change in the insulator's conduction edge over the channel's valence edge was 0.68 eV off (root mean square), where 0.5 was allowed and predicting no change gives 0.70. A change of insulator was 0.69 eV off for electrons, against 0.64, and 0.87 for holes, against 0.92. Without silica, both were about twice as far off as predicting no change. Against internal photoemission, the conduction edges of insulators other than silica lay 0.5 eV too low on silicon, on average, and 0.5 eV too high on germanium. Barriers for holes were 0.7 eV too high on average, and Al₂O₃'s and HfO₂'s on silicon 0.9 to 2.3 eV too high. Nine of the alloy channels weren't compared, SiGe among them. The channel's gap, which the barrier for electrons subtracts, is unchecked, as are the density, the permittivity and the bonds.", "properties": {}}, "caveats": ["The potential feels no long-range field, and it sets where the ions near the interface end up, and so the interface's dipole. Melting eight pairs again in r²SCAN moved their mean barriers by up to 0.7 eV, and the standard errors leave that out.", "A stack has a gap if r²SCAN gives it over 0.3 eV at its one k-point. The others are averaged in, and the mean is unsound if they are the majority.", "By our own rule, a cell is partly crystallised if its cations' strongest Bragg peak is over half a perfect crystal's. Glassy ones have 0.15 to 0.4 of it, and some lie between.", "The hybrid's gaps of these glasses can miss those of real films by about 2 eV either way. Silica's is 9.9 eV against a measured 8.9 (Afanas'ev and Stesmans, 2000)."], "against_photoemission": "This very pair wasn't compared. In the check's Al₂O₃ on InP, the insulator's conduction edge over the channel's valence edge is within 0.1 eV of one group's measured value, and the barrier for holes is 1.08 eV above what follows from that group's gap of the insulator. Nitrogen moves the valence edge, and this design may miss by another amount.", "this_stack": {"electron_barrier_ev": 2.749, "hole_barrier_ev": 0.904, "r2scan_gap_at_one_k_point_ev": 0.18}, "mean_of_all_stacks": {"electron_barrier_ev": 2.429, "hole_barrier_ev": 1.226, "percent_with_a_gap": 90.0}, "partly_crystallised": false, "strongest_bragg_peak_of_the_cations": 0.124, "mean_atom_of_the_channel_faces": {"bonds_to_insulator_anions": 2.125, "bonds_to_insulator_cations": 0.5, "bonds_along_the_face": 0.0, "share_with_under_four_bonds": 0.188}, "largest_force_left_ev_angstrom": 0.289, "quench_ps": 13.8, "structure_from_learned_potential": {"lattice_angstrom": [[11.81, 0.0, 0.0], [0.0, 11.81, 0.0], [0.0, 0.0, 33.957]], "sites_fractional": [["In", 0.0557, 0.0404, 0.4352], ["In", 0.2655, 0.2607, 0.4331], ["In", 0.9875, 0.4627, 0.4475], ["In", 0.233, 0.7473, 0.4595], ["In", 0.5389, 0.0563, 0.4162], ["In", 0.7595, 0.2481, 0.4431], ["In", 0.502, 0.4826, 0.4291], ["In", 0.7352, 0.7357, 0.4281], ["P", 0.1259, 0.3808, 0.3943], ["P", 0.3756, 0.1398, 0.3822], ["P", 0.1375, 0.8736, 0.3965], ["P", 0.3656, 0.6239, 0.397], ["P", 0.644, 0.3691, 0.3904], ["P", 0.8858, 0.1263, 0.3943], ["P", 0.6257, 0.8794, 0.3872], ["P", 0.8909, 0.6193, 0.3974], ["In", 0.0016, 0.2527, 0.3492], ["In", 0.2483, 0.9961, 0.348], ["In", 0.0065, 0.756, 0.3516], ["In", 0.2521, 0.5047, 0.3495], ["In", 0.5123, 0.2636, 0.3448], ["In", 0.7629, 0.0065, 0.3479], ["In", 0.4904, 0.7423, 0.3498], ["In", 0.7587, 0.5058, 0.3494], ["P", 0.125, 0.125, 0.3043], ["P", 0.375, 0.375, 0.3043], ["P", 0.125, 0.625, 0.3043], ["P", 0.375, 0.875, 0.3043], ["P", 0.625, 0.125, 0.3043], ["P", 0.875, 0.375, 0.3043], ["P", 0.625, 0.625, 0.3043], ["P", 0.875, 0.875, 0.3043], ["In", 0.0, 0.0, 0.2608], ["In", 0.25, 0.25, 0.2608], ["In", 0.0, 0.5, 0.2608], ["In", 0.25, 0.75, 0.2608], ["In", 0.5, 0.0, 0.2608], ["In", 0.75, 0.25, 0.2608], ["In", 0.5, 0.5, 0.2608], ["In", 0.75, 0.75, 0.2608], ["P", 0.125, 0.375, 0.2174], ["P", 0.375, 0.125, 0.2174], ["P", 0.125, 0.875, 0.2174], ["P", 0.375, 0.625, 0.2174], ["P", 0.625, 0.375, 0.2174], ["P", 0.875, 0.125, 0.2174], ["P", 0.625, 0.875, 0.2174], ["P", 0.875, 0.625, 0.2174], ["In", 0.0, 0.25, 0.1739], ["In", 0.25, 0.0, 0.1739], ["In", 0.0, 0.75, 0.1739], ["In", 0.25, 0.5, 0.1739], ["In", 0.5, 0.25, 0.1739], ["In", 0.75, 0.0, 0.1739], ["In", 0.5, 0.75, 0.1739], ["In", 0.75, 0.5, 0.1739], ["P", 0.125, 0.125, 0.1304], ["P", 0.375, 0.375, 0.1304], ["P", 0.125, 0.625, 0.1304], ["P", 0.375, 0.875, 0.1304], ["P", 0.625, 0.125, 0.1304], ["P", 0.875, 0.375, 0.1304], ["P", 0.625, 0.625, 0.1304], ["P", 0.875, 0.875, 0.1304], ["In", 0.9993, 0.9994, 0.089], ["In", 0.2547, 0.2504, 0.0893], ["In", 1.0, 0.5029, 0.0863], ["In", 0.2462, 0.75, 0.0849], ["In", 0.5083, 0.9925, 0.0899], ["In", 0.7557, 0.2509, 0.0866], ["In", 0.4959, 0.5067, 0.0853], ["In", 0.7528, 0.7466, 0.0875], ["P", 0.1426, 0.3871, 0.046], ["P", 0.3948, 0.1312, 0.0482], ["P", 0.1189, 0.8843, 0.0413], ["P", 0.3689, 0.6326, 0.0375], ["P", 0.6442, 0.3982, 0.0461], ["P", 0.8793, 0.1161, 0.0418], ["P", 0.6135, 0.8575, 0.0469], ["P", 0.8869, 0.6387, 0.0396], ["In", 0.0494, 0.2206, 0.0164], ["In", 0.2665, 0.0105, 0.0083], ["In", 0.9681, 0.7985, 0.9941], ["In", 0.275, 0.4914, 0.9904], ["In", 0.5479, 0.237, 0.0121], ["In", 0.7369, 0.9728, 0.0032], ["In", 0.4716, 0.7722, 0.9885], ["In", 0.7418, 0.5421, 0.9955], ["O", 0.2292, 0.8716, 0.7893], ["O", 0.4193, 0.3383, 0.458], ["Al", 0.9981, 0.782, 0.5593], ["O", 0.8825, 0.823, 0.875], ["Al", 0.2322, 0.2496, 0.9416], ["Al", 0.4133, 0.2002, 0.5669], ["O", 0.1303, 0.2069, 0.9067], ["O", 0.0372, 0.0407, 0.7874], ["Al", 0.8327, 0.0851, 0.5808], ["La", 0.5888, 0.9698, 0.6981], ["Al", 0.3366, 0.202, 0.818], ["N", 0.8999, 0.7861, 0.6871], ["N", 0.7826, 0.0346, 0.8409], ["Al", 0.5174, 0.2461, 0.4878], ["N", 0.8612, 0.1708, 0.7675], ["N", 0.2859, 0.6409, 0.7859], ["O", 0.7033, 0.7901, 0.8185], ["Al", 0.866, 0.8403, 0.6352], ["Al", 0.6831, 0.7974, 0.94], ["Al", 0.5459, 0.9598, 0.9135], ["Al", 0.4161, 0.774, 0.552], ["Al", 0.2439, 0.7118, 0.6764], ["N", 0.8852, 0.3387, 0.4722], ["O", 0.332, 0.8869, 0.9717], ["O", 0.3682, 0.6699, 0.7017], ["Al", 0.8893, 0.281, 0.8065], ["Al", 0.2347, 0.6827, 0.5804], ["O", 0.8704, 0.9019, 0.7756], ["Al", 0.0531, 0.9929, 0.6117], ["O", 0.0891, 0.493, 0.5002], ["O", 0.5789, 0.8985, 0.9598], ["O", 0.7038, 0.078, 0.5526], ["N", 0.64, 0.6613, 0.9633], ["N", 0.8228, 0.8688, 0.9587], ["La", 0.9792, 0.2811, 0.526], ["Al", 0.6311, 0.826, 0.6048], ["La", 0.9788, 0.3511, 0.9098], ["Al", 0.8856, 0.0368, 0.799], ["Al", 0.2465, 0.2185, 0.7511], ["O", 0.2263, 0.0911, 0.4532], ["O", 0.4874, 0.7685, 0.5053], ["Al", 0.2995, 0.3693, 0.6874], ["Al", 0.782, 0.6622, 0.6806], ["Al", 0.2648, 0.1362, 0.5022], ["O", 0.9315, 0.0118, 0.7094], ["N", 0.5031, 0.5094, 0.7521], ["Al", 0.7871, 0.4585, 0.8288], ["O", 0.7397, 0.3127, 0.8233], ["N", 0.756, 0.3878, 0.7239], ["Al", 0.3686, 0.9435, 0.7726], ["Al", 0.4476, 0.1511, 0.8929], ["O", 0.5851, 0.4664, 0.593], ["Al", 0.751, 0.743, 0.5295], ["Al", 0.0609, 0.5288, 0.5503], ["N", 0.2474, 0.308, 0.7977], ["La", 0.1449, 0.4646, 0.7955], ["Al", 0.5168, 0.0866, 0.6203], ["O", 0.5686, 0.3512, 0.6775], ["O", 0.8763, 0.6958, 0.5495], ["O", 0.2045, 0.0405, 0.5368], ["O", 0.5081, 0.7457, 0.5942], ["O", 0.4091, 0.0014, 0.8972], ["La", 0.6294, 0.1568, 0.81], ["Al", 0.8429, 0.1399, 0.8768], ["O", 0.0495, 0.734, 0.7518], ["Al", 0.061, 0.1185, 0.8743], ["Al", 0.7565, 0.8866, 0.8552], ["N", 0.6331, 0.8534, 0.8879], ["O", 0.9803, 0.4564, 0.7148], ["O", 0.7233, 0.8001, 0.4837], ["Al", 0.9241, 0.9042, 0.9174], ["N", 0.1538, 0.3598, 0.6571], ["O", 0.9406, 0.4567, 0.5644], ["Al", 0.9973, 0.1142, 0.7414], ["O", 0.7387, 0.1035, 0.6931], ["O", 0.1131, 0.6318, 0.6811], ["O", 0.0954, 0.4764, 0.8723], ["O", 0.0458, 0.8272, 0.9341], ["Al", 0.5873, 0.4666, 0.5381], ["Al", 0.6137, 0.457, 0.7142], ["O", 0.4384, 0.9312, 0.5526], ["O", 0.4926, 0.1208, 0.6698], ["O", 0.685, 0.5511, 0.8115], ["O", 0.0318, 0.8665, 0.5193], ["O", 0.7062, 0.8394, 0.7255], ["Al", 0.2173, 0.4839, 0.9027], ["O", 0.0058, 0.0962, 0.49], ["N", 0.7845, 0.2488, 0.9099], ["O", 0.8155, 0.6209, 0.7411], ["O", 0.4886, 0.5186, 0.5018], ["O", 0.1786, 0.4741, 0.5763], ["O", 0.6089, 0.6217, 0.4456], ["N", 0.905, 0.2506, 0.679], ["O", 0.6911, 0.8486, 0.5584], ["Al", 0.4797, 0.3663, 0.931], ["Al", 0.5359, 0.5767, 0.9352], ["O", 0.3171, 0.3112, 0.573], ["Al", 0.1613, 0.7365, 0.7853], ["Al", 0.2483, 0.3901, 0.6118], ["La", 0.2611, 0.0361, 0.6784], ["O", 0.6696, 0.1235, 0.9861], ["Al", 0.6729, 0.2286, 0.5598], ["N", 0.4159, 0.1567, 0.5152], ["Al", 0.057, 0.0064, 0.5267], ["La", 0.5039, 0.4644, 0.8298], ["O", 0.5927, 0.3029, 0.9571], ["O", 0.2818, 0.676, 0.6291], ["N", 0.2378, 0.4682, 0.7254], ["Al", 0.7609, 0.2241, 0.7249], ["La", 0.6122, 0.6829, 0.7587], ["O", 0.8391, 0.5277, 0.6579], ["Al", 0.0625, 0.2365, 0.6734], ["O", 0.21, 0.6342, 0.9151], ["O", 0.4386, 0.4814, 0.9618], ["Al", 0.6739, 0.1888, 0.9397], ["O", 0.8223, 0.4482, 0.9528], ["N", 0.9595, 0.2119, 0.8491], ["O", 0.1521, 0.0119, 0.8572], ["O", 0.399, 0.9514, 0.7224], ["O", 0.0393, 0.1017, 0.6478], ["Al", 0.5654, 0.7948, 0.8413], ["N", 0.2973, 0.0824, 0.7863], ["O", 0.1737, 0.8386, 0.6901], ["N", 0.6166, 0.3242, 0.5214], ["N", 0.1236, 0.1745, 0.7206], ["O", 0.6039, 0.199, 0.7425], ["Al", 0.5014, 0.2325, 0.7043], ["N", 0.38, 0.247, 0.9272], ["N", 0.3518, 0.2432, 0.7129], ["O", 0.4401, 0.6925, 0.9267], ["O", 0.2723, 0.8201, 0.5652], ["O", 0.1814, 0.1535, 0.9815], ["Al", 0.5616, 0.6487, 0.4934], ["Al", 0.866, 0.3976, 0.6827], ["Al", 0.3495, 0.6526, 0.8883], ["O", 0.8195, 0.2373, 0.5755], ["O", 0.8328, 0.0098, 0.6274], ["N", 0.6163, 0.1456, 0.4607], ["O", 0.2003, 0.2741, 0.4965], ["Al", 0.3536, 0.566, 0.7411], ["O", 0.4791, 0.6676, 0.8446], ["Al", 0.3663, 0.7438, 0.816], ["La", 0.4692, 0.6108, 0.6399], ["Al", 0.172, 0.005, 0.8055], ["N", 0.5837, 0.4591, 0.901], ["N", 0.5516, 0.2244, 0.5965], ["Al", 0.1145, 0.4857, 0.6929], ["La", 0.0262, 0.6593, 0.8885], ["N", 0.1846, 0.4011, 0.9471], ["O", 0.2966, 0.7717, 0.8621], ["O", 0.3431, 0.5048, 0.8753], ["O", 0.9827, 0.0665, 0.5683], ["La", 0.2982, 0.4439, 0.5184], ["La", 0.246, 0.8962, 0.9101], ["Al", 0.0468, 0.7574, 0.7001], ["La", 0.7965, 0.5526, 0.5922], ["N", 0.7397, 0.7426, 0.632], ["La", 0.5853, 0.9632, 0.513], ["N", 0.3796, 0.4189, 0.6414], ["O", 0.3484, 0.6246, 0.5532], ["La", 0.8879, 0.7167, 0.7955], ["Al", 0.8765, 0.0986, 0.6681], ["O", 0.582, 0.9536, 0.628], ["O", 0.3773, 0.0856, 0.6], ["O", 0.201, 0.9807, 0.6155], ["O", 0.8334, 0.4765, 0.8775], ["Al", 0.8632, 0.4786, 0.749], ["Al", 0.5192, 0.3561, 0.6253], ["Al", 0.298, 0.9686, 0.574], ["N", 0.9167, 0.4389, 0.7974], ["N", 0.4703, 0.8548, 0.8013], ["Al", 0.8491, 0.8903, 0.7236], ["O", 0.0706, 0.698, 0.8266], ["O", 0.9478, 0.0463, 0.9035], ["N", 0.9911, 0.853, 0.6062], ["N", 0.467, 0.2152, 0.8439], ["O", 0.5905, 0.1027, 0.9082], ["Al", 0.733, 0.4092, 0.9118], ["O", 0.6396, 0.5974, 0.6921], ["O", 0.6675, 0.6073, 0.5313], ["O", 0.0945, 0.6677, 0.5633]]}, "structure_after_r2scan": {"lattice_angstrom": [[11.81, 0.0, 0.0], [0.0, 11.81, 0.0], [0.0, 0.0, 33.957]], "sites_fractional": [["In", 0.042, 0.0344, 0.4357], ["In", 0.2498, 0.2535, 0.4313], ["In", 0.9727, 0.4564, 0.4474], ["In", 0.3042, 0.7582, 0.4412], ["In", 0.5294, 0.0555, 0.4148], ["In", 0.747, 0.2405, 0.4441], ["In", 0.4973, 0.466, 0.4311], ["In", 0.7224, 0.7292, 0.4278], ["P", 0.1141, 0.3785, 0.3938], ["P", 0.3673, 0.1385, 0.381], ["P", 0.1406, 0.8651, 0.4006], ["P", 0.3714, 0.6094, 0.3923], ["P", 0.6403, 0.362, 0.3901], ["P", 0.8799, 0.1201, 0.3941], ["P", 0.6207, 0.8785, 0.3876], ["P", 0.8834, 0.6176, 0.3986], ["In", 0.9958, 0.2477, 0.3489], ["In", 0.2456, 0.992, 0.3479], ["In", 0.0033, 0.7466, 0.3522], ["In", 0.2398, 0.495, 0.3481], ["In", 0.5087, 0.2597, 0.3445], ["In", 0.7589, 0.0042, 0.3472], ["In", 0.4937, 0.7437, 0.3476], ["In", 0.7542, 0.5019, 0.3499], ["P", 0.125, 0.125, 0.3043], ["P", 0.375, 0.375, 0.3043], ["P", 0.125, 0.625, 0.3043], ["P", 0.375, 0.875, 0.3043], ["P", 0.625, 0.125, 0.3043], ["P", 0.875, 0.375, 0.3043], ["P", 0.625, 0.625, 0.3043], ["P", 0.875, 0.875, 0.3043], ["In", 0.0, 0.0, 0.2608], ["In", 0.25, 0.25, 0.2608], ["In", 0.0, 0.5, 0.2608], ["In", 0.25, 0.75, 0.2608], ["In", 0.5, 0.0, 0.2608], ["In", 0.75, 0.25, 0.2608], ["In", 0.5, 0.5, 0.2608], ["In", 0.75, 0.75, 0.2608], ["P", 0.125, 0.375, 0.2174], ["P", 0.375, 0.125, 0.2174], ["P", 0.125, 0.875, 0.2174], ["P", 0.375, 0.625, 0.2174], ["P", 0.625, 0.375, 0.2174], ["P", 0.875, 0.125, 0.2174], ["P", 0.625, 0.875, 0.2174], ["P", 0.875, 0.625, 0.2174], ["In", 0.0, 0.25, 0.1739], ["In", 0.25, 0.0, 0.1739], ["In", 0.0, 0.75, 0.1739], ["In", 0.25, 0.5, 0.1739], ["In", 0.5, 0.25, 0.1739], ["In", 0.75, 0.0, 0.1739], ["In", 0.5, 0.75, 0.1739], ["In", 0.75, 0.5, 0.1739], ["P", 0.125, 0.125, 0.1304], ["P", 0.375, 0.375, 0.1304], ["P", 0.125, 0.625, 0.1304], ["P", 0.375, 0.875, 0.1304], ["P", 0.625, 0.125, 0.1304], ["P", 0.875, 0.375, 0.1304], ["P", 0.625, 0.625, 0.1304], ["P", 0.875, 0.875, 0.1304], ["In", 0.995, 0.003, 0.0878], ["In", 0.2514, 0.252, 0.0891], ["In", 0.9967, 0.505, 0.0854], ["In", 0.2424, 0.7518, 0.0841], ["In", 0.5064, 0.9934, 0.0892], ["In", 0.7537, 0.252, 0.086], ["In", 0.4902, 0.5101, 0.0844], ["In", 0.7499, 0.7485, 0.0863], ["P", 0.1344, 0.3829, 0.0456], ["P", 0.3841, 0.1269, 0.0476], ["P", 0.1067, 0.8793, 0.0405], ["P", 0.354, 0.6271, 0.0364], ["P", 0.6366, 0.3961, 0.0457], ["P", 0.8683, 0.1139, 0.0402], ["P", 0.6013, 0.8499, 0.0466], ["P", 0.8759, 0.6333, 0.0369], ["In", 0.0366, 0.2208, 0.0139], ["In", 0.2525, 0.0071, 0.0079], ["In", 0.951, 0.7957, 0.9919], ["In", 0.2477, 0.4881, 0.9872], ["In", 0.5363, 0.2358, 0.0128], ["In", 0.7196, 0.9667, 0.0017], ["In", 0.4486, 0.7636, 0.986], ["In", 0.7238, 0.5382, 0.993], ["O", 0.19, 0.8602, 0.7874], ["O", 0.4022, 0.3292, 0.4557], ["Al", 0.963, 0.7764, 0.5571], ["O", 0.8543, 0.8139, 0.8733], ["Al", 0.2025, 0.2388, 0.9393], ["Al", 0.3824, 0.1925, 0.565], ["O", 0.1001, 0.1959, 0.9046], ["O", 0.9983, 0.0303, 0.7842], ["Al", 0.8042, 0.0843, 0.5806], ["La", 0.5455, 0.9556, 0.6966], ["Al", 0.2998, 0.1919, 0.8156], ["N", 0.8607, 0.774, 0.6839], ["N", 0.7491, 0.022, 0.839], ["Al", 0.4964, 0.2411, 0.4868], ["N", 0.8202, 0.1588, 0.7652], ["N", 0.2536, 0.6325, 0.7827], ["O", 0.6666, 0.7764, 0.8173], ["Al", 0.8277, 0.8327, 0.633], ["Al", 0.6588, 0.7895, 0.9387], ["Al", 0.5187, 0.9506, 0.9126], ["Al", 0.378, 0.7623, 0.544], ["Al", 0.2065, 0.6993, 0.671], ["N", 0.8684, 0.3361, 0.4724], ["O", 0.3114, 0.8842, 0.9698], ["O", 0.3299, 0.6574, 0.6971], ["Al", 0.8506, 0.2697, 0.8042], ["Al", 0.2035, 0.6696, 0.5754], ["O", 0.8348, 0.8884, 0.7727], ["Al", 0.0282, 0.9816, 0.6104], ["O", 0.0744, 0.4893, 0.4983], ["O", 0.5552, 0.8914, 0.959], ["O", 0.6754, 0.0779, 0.5518], ["N", 0.6153, 0.6531, 0.9619], ["N", 0.7996, 0.8597, 0.9572], ["La", 0.9544, 0.2722, 0.5271], ["Al", 0.5938, 0.8169, 0.6012], ["La", 0.9424, 0.3481, 0.9061], ["Al", 0.8476, 0.0231, 0.7962], ["Al", 0.2078, 0.2089, 0.7487], ["O", 0.2103, 0.0828, 0.4504], ["O", 0.4244, 0.7506, 0.4887], ["Al", 0.2624, 0.3609, 0.6852], ["Al", 0.7428, 0.6501, 0.6776], ["Al", 0.2421, 0.1279, 0.5], ["O", 0.8862, 0.0056, 0.7056], ["N", 0.4638, 0.4974, 0.7488], ["Al", 0.7458, 0.4456, 0.8255], ["O", 0.7003, 0.2993, 0.8201], ["N", 0.7183, 0.3729, 0.7205], ["Al", 0.331, 0.9321, 0.7722], ["Al", 0.4175, 0.1426, 0.8913], ["O", 0.551, 0.4596, 0.5906], ["Al", 0.7147, 0.7362, 0.5306], ["Al", 0.0375, 0.5243, 0.5475], ["N", 0.2141, 0.3001, 0.7951], ["La", 0.1075, 0.4531, 0.7905], ["Al", 0.4832, 0.0778, 0.6187], ["O", 0.5296, 0.3367, 0.6759], ["O", 0.8429, 0.6882, 0.5465], ["O", 0.1752, 0.0327, 0.5332], ["O", 0.4752, 0.7359, 0.5852], ["O", 0.383, 0.9915, 0.8942], ["La", 0.5893, 0.1396, 0.8103], ["Al", 0.8092, 0.1304, 0.8742], ["O", 0.0137, 0.716, 0.7461], ["Al", 0.0267, 0.1113, 0.8722], ["Al", 0.7255, 0.8726, 0.8532], ["N", 0.6037, 0.8424, 0.8869], ["O", 0.9412, 0.4424, 0.7105], ["O", 0.6617, 0.7759, 0.4841], ["Al", 0.896, 0.8975, 0.915], ["N", 0.121, 0.3519, 0.6535], ["O", 0.9196, 0.4491, 0.5615], ["Al", 0.9571, 0.1051, 0.7385], ["O", 0.689, 0.1044, 0.6922], ["O", 0.0748, 0.619, 0.6738], ["O", 0.0647, 0.4755, 0.8722], ["O", 0.024, 0.8315, 0.9327], ["Al", 0.556, 0.4667, 0.5357], ["Al", 0.5744, 0.4445, 0.7114], ["O", 0.4036, 0.9159, 0.5421], ["O", 0.4515, 0.1075, 0.6676], ["O", 0.6414, 0.5375, 0.809], ["O", 0.9909, 0.8635, 0.5171], ["O", 0.6681, 0.8312, 0.7233], ["Al", 0.185, 0.4687, 0.9033], ["O", 0.9807, 0.0917, 0.4885], ["N", 0.7508, 0.2396, 0.9069], ["O", 0.7758, 0.6069, 0.7373], ["O", 0.4686, 0.5183, 0.4951], ["O", 0.1576, 0.4785, 0.5746], ["O", 0.5966, 0.6125, 0.4401], ["N", 0.8749, 0.2393, 0.6683], ["O", 0.6612, 0.8497, 0.5565], ["Al", 0.4492, 0.3565, 0.9303], ["Al", 0.51, 0.5664, 0.9344], ["O", 0.2809, 0.2994, 0.5713], ["Al", 0.1267, 0.7246, 0.7788], ["Al", 0.2171, 0.3844, 0.6099], ["La", 0.2222, 0.0256, 0.6755], ["O", 0.652, 0.1183, 0.9856], ["Al", 0.6422, 0.2282, 0.5596], ["N", 0.3933, 0.1514, 0.513], ["Al", 0.0257, 0.0007, 0.5256], ["La", 0.4625, 0.4506, 0.8277], ["O", 0.5631, 0.2933, 0.9561], ["O", 0.2527, 0.6725, 0.6238], ["N", 0.1979, 0.4611, 0.7225], ["Al", 0.7067, 0.2144, 0.7277], ["La", 0.5724, 0.6685, 0.757], ["O", 0.7983, 0.5136, 0.6546], ["Al", 0.0314, 0.2253, 0.6692], ["O", 0.1904, 0.6131, 0.9217], ["O", 0.4118, 0.4717, 0.9617], ["Al", 0.6457, 0.18, 0.9385], ["O", 0.7898, 0.437, 0.9498], ["N", 0.9251, 0.2047, 0.8468], ["O", 0.1153, 0.0017, 0.855], ["O", 0.3638, 0.9367, 0.7221], ["O", 0.0413, 0.0907, 0.6452], ["Al", 0.5289, 0.7837, 0.841], ["N", 0.2591, 0.072, 0.7845], ["O", 0.1356, 0.8248, 0.6859], ["N", 0.5896, 0.3236, 0.5203], ["N", 0.0822, 0.1699, 0.7191], ["O", 0.5559, 0.1894, 0.7432], ["Al", 0.4586, 0.2201, 0.7024], ["N", 0.3503, 0.2377, 0.9255], ["N", 0.3104, 0.2327, 0.7098], ["O", 0.4143, 0.6826, 0.9263], ["O", 0.2381, 0.8075, 0.5579], ["O", 0.1622, 0.1423, 0.9798], ["Al", 0.5449, 0.6529, 0.4867], ["Al", 0.828, 0.3802, 0.6787], ["Al", 0.32, 0.6384, 0.8895], ["O", 0.7896, 0.2365, 0.5744], ["O", 0.7968, 0.0075, 0.6262], ["N", 0.6008, 0.1417, 0.461], ["O", 0.1795, 0.2658, 0.4924], ["Al", 0.3158, 0.5569, 0.7377], ["O", 0.4359, 0.6602, 0.8464], ["Al", 0.3233, 0.7335, 0.8168], ["La", 0.438, 0.6047, 0.6362], ["Al", 0.1327, 0.9952, 0.803], ["N", 0.5494, 0.4486, 0.8995], ["N", 0.5184, 0.2173, 0.5952], ["Al", 0.0762, 0.4745, 0.6887], ["La", 0.0293, 0.6688, 0.8832], ["N", 0.151, 0.3861, 0.9475], ["O", 0.242, 0.749, 0.8637], ["O", 0.3092, 0.4912, 0.8753], ["O", 0.9534, 0.0625, 0.5675], ["La", 0.2743, 0.4327, 0.5162], ["La", 0.2193, 0.8992, 0.9094], ["Al", 0.009, 0.7428, 0.6948], ["La", 0.7692, 0.5364, 0.5892], ["N", 0.7007, 0.7331, 0.629], ["La", 0.5595, 0.9712, 0.5122], ["N", 0.3466, 0.415, 0.6393], ["O", 0.3164, 0.6161, 0.5454], ["La", 0.8521, 0.7003, 0.7919], ["Al", 0.8204, 0.0956, 0.668], ["O", 0.543, 0.9417, 0.625], ["O", 0.351, 0.0692, 0.5937], ["O", 0.1755, 0.9569, 0.611], ["O", 0.793, 0.4612, 0.8738], ["Al", 0.8257, 0.4648, 0.7451], ["Al", 0.4842, 0.3487, 0.624], ["Al", 0.2674, 0.9543, 0.569], ["N", 0.8758, 0.4277, 0.7941], ["N", 0.4288, 0.8453, 0.8034], ["Al", 0.8122, 0.8782, 0.7208], ["O", 0.0357, 0.6823, 0.819], ["O", 0.9139, 0.0398, 0.9013], ["N", 0.9527, 0.8478, 0.6039], ["N", 0.4299, 0.2049, 0.842], ["O", 0.5598, 0.0944, 0.9076], ["Al", 0.6978, 0.3975, 0.9091], ["O", 0.6006, 0.5851, 0.6891], ["O", 0.6319, 0.6044, 0.5308], ["O", 0.0607, 0.6639, 0.5601]]}, "definitions": "The barrier for holes is the channel's valence edge less the insulator's, and that for electrons is the insulator's conduction edge less the channel's. By our own rule, the glass's valence edge passes over one filled level for every 20 anions, which in oxides usually puts it 0.2 to 0.7 eV under the highest, and with nitrogen can put it further. Its conduction edge passes over up to as many empty levels that are spread over fewer than ten atoms.", "run_times": ["r²SCAN and HSE06 on the channel's crystal in our DFT code (8 atoms): 28 s on 16 vCPUs (AMD EPYC).", "melt, quench and vibrations of the glass with PET-MAD, 6 runs (115 atoms): 1,833 to 2,928 s each on 4 vCPUs (AMD EPYC, Intel Xeon).", "r²SCAN relaxation of the glass in our DFT code, 6 runs (115 atoms): 141 to 360 s each on 16 vCPUs (AMD EPYC).", "levels of the glass in our DFT code, once with HSE06 and twice with dielectric-dependent PBE0, 6 runs (115 atoms): 188 to 336 s each on 16 vCPUs (AMD EPYC, Intel Xeon).", "melt and quench of the insulator on the channel with PET-MAD, 10 runs (269 atoms): 971 to 1,706 s each on 16 vCPUs (AMD EPYC).", "r²SCAN relaxation of the stack in our DFT code, 10 runs (269 atoms): 377 to 1,032 s each on 16 vCPUs (AMD EPYC, Intel Xeon)."]}